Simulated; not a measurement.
{"formula": "YBiO2Br2", "space_group": "P4mm", "property": "orbital make-up of the electronic states", "method": {"name": "r²SCAN+rVV10, with Löwdin's projections of the states", "program": "our DFT code", "known_error": "In our tests on 61 crystals, our DFT code and VASP agreed within 0.05 eV on a centre and 1 point on a share nine times in ten, but another choice of orbitals often changes a share by 10 to 60% of itself, and typically moves a centre by 0.1 eV, or by 0.3 for an early metal's d and 0.7 for a metal's p."}, "notes": ["Our DFT code projects the states on free atoms' orbitals, made orthogonal by Löwdin's method, and our own script averages over energy, so counts and shares are approximate.", "A shell's centre is the mean energy of the middle 80% of its filled states, over all its element's atoms, and its marks are the means around their 10% and 90% points. Its count includes its share of the bonds, so a formally empty shell has one too.", "What a shell has below the lowest energy that is counted, as in the 2s bands of N, O and F, is left out, so its count can be short.", "Energies are from the valence-band top, and states are counted down to −12 eV, or −17 for Bi 6s. A shell may have gaps between its marks, so its centre is a mean and needn't be a level. Weight in a distant band can pull a mark far out, and the centre too.", "The shares of the highest filled and the lowest empty state are means over any states that are degenerate with them. Those within 0.3 eV can differ, since a flatter band nearby can outweigh that state.", "The rest of the states lies in shells that aren't named, such as most elements' outer s, or in no orbital, as between the atoms. Most metals' empty p shells aren't projected on, so their neighbours' counts and shares take in part of that weight.", "The d shell of Y is wide enough to take in part of the neighbours' states, so its weight in the filled states can be too high.", "These states are calculated without spin–orbit coupling, which would split Bi 6p and Br 4p.", "The remaining notes are on the crystal's structure and ground state.", "Without spin–orbit coupling, a wide gap in r²SCAN+rVV10 of an oxide of Bi is typically within about 10% of the measured edge of absorption.", "With spin–orbit coupling a gap in r²SCAN+rVV10 is usually too narrow, so it needn't be nearer the real one than the gap without."], "caution": "The crystal's structure or ground state is in some doubt; see the notes after the results.", "structure": {"cell": {"a": 3.877, "c": 8.125}, "sites": [["Y", "1a", 0, 0, 0], ["Bi", "1b", 0.5, 0.5, 0.2921], ["O", "2c", 0.5, 0, 0.1398], ["Br", "1a", 0, 0, 0.4929], ["Br", "1b", 0.5, 0.5, 0.81]], "relaxed_in": "r²SCAN+rVV10", "starting_structure": "a calculated one from the Open Quantum Materials Database"}, "values": {"filled_shells": {"Y 4d": {"electrons_per_atom": 1.2, "centre_eV": -2.83, "lower_mark_eV": -4.5, "upper_mark_eV": -1.3}, "Bi 6s": {"electrons_per_atom": 1.8, "centre_eV": -8.16, "lower_mark_eV": -9.9, "upper_mark_eV": -0.8}, "Bi 6p": {"electrons_per_atom": 1.4, "centre_eV": -3.48, "lower_mark_eV": -4.6, "upper_mark_eV": -1.4}, "O 2p": {"electrons_per_atom": 4.9, "centre_eV": -2.58, "lower_mark_eV": -4.7, "upper_mark_eV": -1.0}, "Br 4p": {"electrons_per_atom": 5.4, "centre_eV": -1.56, "lower_mark_eV": -3.3, "upper_mark_eV": -0.5}}, "shares_within_0.3_eV_of_the_valence_band_top_percent": {"Br 4p": 61, "O 2p": 22, "Bi 6s": 13, "Y 4d": 2, "Bi 6p": 1, "the rest": 1}, "shares_within_0.3_eV_of_the_conduction_band_bottom_percent": {"Bi 6p": 75, "Br 4p": 4, "Y 4d": 3, "O 2p": 2, "Bi 6s": 1, "the rest": 15}, "shares_of_the_highest_filled_state_percent": {"Br 4p": 47, "O 2p": 33, "Bi 6s": 17, "Bi 6p": 2, "the rest": 1}, "shares_of_the_lowest_empty_state_percent": {"Bi 6p": 78, "Y 4d": 2, "Br 4p": 2, "Bi 6s": 1, "the rest": 16}}, "ground_state": {"method": "r²SCAN+rVV10", "program": "our DFT code", "energy_above_hull_meV_per_atom": 18, "magnetic_order": "none"}, "notes_on_the_results": {"notes": ["The remaining notes are on the crystal's structure and ground state.", "The crystal lies 18 meV per atom above another structure of this formula, one from our own calculations in space group P2_1/m."]}, "run_times": {"this_property": ["Our DFT code, r²SCAN+rVV10 single point with density of states (6 atoms, 147 k-points, 1,372-point k-mesh for the density of states): 8 s on 16 vCPUs (AMD EPYC)."]}}